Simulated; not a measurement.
{"formula": "SrAg2F11", "space_group": "I4/mcm", "property": "orbital make-up of the electronic states", "method": {"name": "r²SCAN, with Löwdin's projections of the states", "program": "our DFT code", "known_error": "In our tests on 61 crystals, our DFT code and VASP agreed within 0.05 eV on a centre and 1 point on a share nine times in ten, but another choice of orbitals often changes a share by 10 to 60% of itself, and typically moves a centre by 0.1 eV, or by 0.3 for an early metal's d and 0.7 for a metal's p."}, "notes": ["Our DFT code projects the states on free atoms' orbitals, made orthogonal by Löwdin's method, and our own script averages over energy, so counts and shares are approximate.", "A shell's centre is the mean energy of the middle 80% of its filled states, over all its element's atoms, and its marks are the means around their 10% and 90% points. Its count includes its share of the bonds, so a formally empty shell has one too.", "What a shell has below the lowest energy that is counted, as in the 2s bands of N, O and F, is left out, so its count can be short.", "Energies are from the valence-band top, and states are counted down to −12 eV. A shell may have gaps between its marks, so its centre is a mean and needn't be a level. Weight in a distant band can pull a mark far out, and the centre too.", "The shares of the highest filled and the lowest empty state are means over any states that are degenerate with them. Those within 0.3 eV can differ, since a flatter band nearby can outweigh that state.", "The rest of the states lies in shells that aren't named, such as most elements' outer s, or in no orbital, as between the atoms. Most metals' empty p shells aren't projected on, so their neighbours' counts and shares take in part of that weight.", "The empty d shell of Sr is projected on for the shares, and not for the counts.", "The d shell of Sr is wide enough to take in part of the neighbours' states, so its weight in the filled states can be too high.", "The remaining notes are on the crystal's structure and ground state.", "Where the moments lie on non-metals, the gap in r²SCAN can be far narrower than a hybrid functional's.", "r²SCAN can choose the wrong magnetic order, or give one to a crystal that really has none."], "structure": {"cell": {"a": 9.076, "c": 10.509}, "sites": [["Ag", "8h", 0.1614, 0.6614, 0], ["Sr", "4a", 0, 0, 0.25], ["F", "4d", 0, 0.5, 0], ["F", "8h", 0.3122, 0.8122, 0], ["F", "32m", 0.0598, 0.2314, 0.3709]], "relaxed_in": "r²SCAN", "starting_structure": "a calculated one from the Alexandria database"}, "values": {"filled_shells": {"Ag 4d": {"electrons_per_atom": 8.4, "centre_eV": -5.27, "lower_mark_eV": -6.8, "upper_mark_eV": -1.3}, "F 2p": {"electrons_per_atom": 5.5, "centre_eV": -2.27, "lower_mark_eV": -5.1, "upper_mark_eV": -1.0}}, "shares_within_0.3_eV_of_the_valence_band_top_percent": {"F 2p": 63, "Ag 4d": 33, "the rest": 3}, "shares_within_0.3_eV_of_the_conduction_band_bottom_percent": {"F 2p": 61, "Ag 4d": 35, "Sr 4d": 1, "the rest": 3}, "shares_of_the_highest_filled_state_percent": {"F 2p": 66, "Ag 4d": 31, "the rest": 3}, "shares_of_the_lowest_empty_state_percent": {"F 2p": 53, "Ag 4d": 40, "Sr 4d": 1, "the rest": 6}}, "ground_state": {"method": "r²SCAN", "program": "our DFT code", "energy_above_hull_meV_per_atom": 37, "magnetic_order": "antiferromagnetic"}, "run_times": {"this_property": ["Our DFT code, r²SCAN single point with density of states, 2 runs (28 atoms, 5×5×5 k-mesh, 9×9×9 k-mesh for the density of states, spin-polarised): 2.5 to 4.7 min each on 16 vCPUs (Intel Xeon).", "Of these, the runs added for the analysis of the shells (methods run: r²SCAN) used 75 vCPU-minutes.", "Of these, the runs added for the analysis of the band edges (methods run: r²SCAN) used 40 vCPU-minutes.", "A calculation may also rest on runs that weren't added for it."]}}